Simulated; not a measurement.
{"formula": "C6H6ONBr", "space_group": "P2_1", "property": "effective masses", "method": {"name": "r²SCAN+rVV10 without spin–orbit coupling or phonons, as the bare bands' conductivity masses, averaged over each edge's carriers at 300 K", "program": "The DFT code and BoltzTraP2 26.3.1", "known_error": "We have no test on crystals of molecules or on bands as narrow as its electrons', whose masses depend strongly on the functional, and whose real carriers often hop as small polarons."}, "notes": ["A carrier's mass is the harmonic mean over directions.", "The distance to the next band is the least at one k-point, among the states within 0.1 eV of the edge.", "Coordinates of k are in the reciprocal axes of the conventional cell.", "The remaining notes are on the crystal's structure and ground state.", "In a crystal of molecules, the gap in r²SCAN+rVV10 was typically 35 to 45% narrower than by G₀W₀ in our tests."], "structure": {"cell": {"a": 3.865, "b": 8.901, "c": 9.002, "beta": 90.59}, "sites": [["C", "2a", 0.0235, 0, 0.3482], ["C", "2a", 0.0566, 0.6372, 0.8787], ["C", "2a", 0.1028, 0.5067, 0.7962], ["C", "2a", 0.1839, 0.6509, 0.0367], ["C", "2a", 0.1884, 0.1258, 0.4054], ["C", "2a", 0.2266, 0.2521, 0.3172], ["H", "2a", 0.0062, 0.3994, 0.5856], ["H", "2a", 0.0424, 0.1646, 0.892], ["H", "2a", 0.2393, 0.4123, 0.8448], ["H", "2a", 0.3375, 0.7541, 0.0454], ["H", "2a", 0.359, 0.3515, 0.3582], ["H", "2a", 0.2483, 0.4412, 0.1052], ["O", "2a", 0.3922, 0.5303, 0.0845], ["N", "2a", 0.1066, 0.2574, 0.1778], ["Br", "2a", 0.3631, 0.1228, 0.603]], "relaxed_in": "r²SCAN+rVV10", "starting_structure": "a measured one from the Crystallography Open Database"}, "values": {"electron_mass_mₑ": 9.4, "electron_masses_by_direction_mₑ": {"along a": 4.9, "along b": 13, "along c": 27}, "electron_density_of_states_mass_mₑ": 13, "effective_density_of_conduction_states_at_300_K_per_cm3": 1.2e+21, "conduction_bottom_at": "near k = (0.49, 0.28, −0.5)", "distance_to_the_next_conduction_band_eV": 0.0, "hole_mass_mₑ": 3.0, "hole_masses_by_direction_mₑ": {"at 3° from the normal to the ab plane": 1.1, "along b": 12, "at 3° from a": 22}, "hole_density_of_states_mass_mₑ": 6.5, "effective_density_of_valence_states_at_300_K_per_cm3": 4.2e+20, "valence_top_at": "zone-boundary point k = (0, 0, 0.5)", "distance_to_the_next_valence_band_eV": 0.0}, "ground_state": {"method": "r²SCAN+rVV10", "program": "dft", "energy_above_hull_meV_per_atom": 318, "magnetic_order": "none"}, "notes_on_the_results": {"notes": ["The remaining notes are on the crystal's structure and ground state.", "Its volume ends 7% smaller than in the measured structure from which it began. The calculation leaves out thermal and zero-point expansion.", "Another structure of this formula, in space group Pbca, made of separate C₆H₆ONBr molecules whose atoms are bonded differently, lies 35 meV per atom below the crystal."]}, "run_times": {"this_property": ["r²SCAN+rVV10 single point with band energies, 5 runs (30 atoms, 32 k-points): from 10 s (bands at 63 k-points) to 23 s (bands at 320 k-points) on 16 vCPUs (AMD EPYC), summing to 91 s.", "r²SCAN+rVV10 single point with band energies (30 atoms, 32 k-points, bands at 1 k-point): 8 s on 4 vCPUs (AMD EPYC).", "BoltzTraP2, band interpolation and Boltzmann transport (30 atoms, 6 bands, 576 irreducible k-points): 5 s on 4 vCPUs (AMD EPYC).", "Together these used 25 vCPU-minutes."]}}